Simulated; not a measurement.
{"formula": "MnTiV4O12", "space_group": "C2", "property": "band gap", "method": {"name": "HSE06, without phonons or spin–orbit coupling", "program": "dft", "known_error": "In our tests on 44 magnetic insulators of 3d metals, HSE06 missed the measured gap, mostly an edge of absorption, by 0.7 eV on average, and was usually too wide."}, "notes": ["Whether the gap is direct is judged in the zone of the magnetic cell, which is twice as large as the crystal's primitive cell and folds its bands.", "HSE06 can hold up moments and open a false gap in a compound that is really a metal, as many with one d electron or a mixed valence are.", "The remaining notes are on the crystal's structure and ground state.", "r²SCAN+U can choose the wrong magnetic order, or give one to a crystal that really has none."], "caution": "The crystal's structure or ground state is in some doubt; see the notes after the results.", "structure": {"cell": {"a": 10.503, "b": 8.955, "c": 5.562, "beta": 107.85}, "sites": [["Mn", "2a", 0, -0.0131, 0], ["Ti", "2b", 0, 0.1646, 0.5], ["V", "4c", 0.2193, 0.6828, 0.0512], ["V", "4c", 0.2197, 0.4779, 0.5696], ["O", "4c", 0.1051, 0.0189, 0.3983], ["O", "4c", 0.1082, 0.1595, 0.8615], ["O", "4c", 0.1272, 0.3224, 0.4703], ["O", "4c", 0.162, 0.5841, 0.2539], ["O", "4c", 0.1545, 0.6196, 0.7461], ["O", "4c", 0.1835, 0.8696, 1.0763]], "relaxed_in": "r²SCAN+U (U = 1.7 eV on Mn, 1.4 eV on Ti and 1 eV on V)", "starting_structure": "a calculated one from the Materials Project"}, "values": {"band_gap_eV": 2.47, "gap_type": "direct", "least_direct_gap_eV": 2.47, "sizes_of_the_largest_moments_within_atomic_spheres_μB": {"Mn": 4.18, "V": 0.72}}, "ground_state": {"method": "r²SCAN+U", "program": "dft", "energy_above_hull_meV_per_atom": 58, "band_gap_eV": 1.28, "magnetic_order": "antiferromagnetic", "kind_of_order_is_decided_in_this_method": false}, "notes_on_the_results": {"notes": ["The remaining notes are on the crystal's structure and ground state.", "The crystal's relaxation moved far from the starting structure.", "The magnetic order is undecided, since the lowest states are too close to rank with confidence.", "The gap depends on the order: in r²SCAN+U and on the same k-points, another state, with a net moment of 7.0 μB per formula unit, has a gap that is 0.27 eV narrower."]}, "run_times": {"this_property": ["HSE06 single point with band energies (36 atoms, 16 k-points, bands at 5 k-points, spin-polarised): 91 s on 16 vCPUs (AMD EPYC)."]}}